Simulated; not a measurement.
{"formula": "CoAl2F9", "space_group": "C2/m", "property": "band gap and magnetic moments under pressure", "method": {"name": "r²SCAN+U (U = 2.3 eV on Co), from cells of slightly less and more volume with the shape and atoms relaxed, at 0 K", "program": "dft", "known_error": "In our tests of r²SCAN on nine mostly stiff crystals without moments, the gap's dE/d ln V was on average 1.0 eV from the measured one and its dE/dP 7 meV per GPa, though a soft crystal's error per GPa can be many times that, and those tests say nothing of a magnet's slopes."}, "notes": ["The remaining notes are on the crystal's structure and ground state.", "In our tests on five chlorides and bromides, the gap in r²SCAN with a U was up to 1.5 eV too narrow. We have tested no fluoride, whose gap may be several eV too narrow.", "r²SCAN+U can choose the wrong magnetic order, or give one to a crystal that really has none.", "With a U, an order of the d orbitals can distort a crystal far more than it really does."], "caution": "Some of these results are doubtful; see the notes after them.", "structure": {"cell": {"a": 8.994, "b": 5.151, "c": 6.393, "beta": 90.1}, "sites": [["Co", "2a", 0, 0, 0], ["Al", "4i", 0.3335, 0, 0.3411], ["F", "2d", 0, 0.5, 0.5], ["F", "4f", 0.25, 0.25, 0.5], ["F", "4i", 0.1752, 0, 0.1724], ["F", "8j", 0.083, 0.254, 0.822]], "relaxed_in": "r²SCAN+U (U = 2.3 eV on Co)", "starting_structure": "a calculated one, made by putting other elements into a structure from the Materials Project or the Crystallography Open Database and relaxing it with the learned potential PET-OMat"}, "values": {"gap_slope_with_pressure_meV_per_GPa": null, "gap_slope_with_log_volume_eV": null, "least_direct_gap_slope_with_log_volume_eV": null, "log_moment_slope_with_log_volume": null, "hydrostatic_bulk_modulus_GPa": null}, "ground_state": {"method": "r²SCAN+U", "program": "dft", "energy_above_hull_meV_per_atom": 34, "band_gap_eV": 2.29, "magnetic_order": "antiferromagnetic"}, "notes_on_the_results": {"notes": ["The atoms move on by up to 0.06 Å once they are relaxed more tightly, even with no strain, so the numbers that follow may be far off, and don't count as results. With 2% less and more volume (steps of 0.02 in ln V), and the shape and atoms relaxed, in the same magnetic order, the pressure changes by +2.63 and −2.43 GPa, which is a bulk modulus of 127 GPa. Each 1% of volume changes a by 0.32%, b by 0.36% and c by 0.32%, and the angles too. The r²SCAN+U gap changes by +26 meV when squeezed and by −21 meV when stretched, so dE/d ln V is −1.18 eV and dE/dP is 9.3 meV per GPa. The least direct gap changes by +24 meV when squeezed and by −15 meV when stretched. Those make no single slope. The squeezed side alone gives a dE/d ln V of −1.18 eV and the stretched side −0.77, and neither counts as a result. The integral of the spin density's size, which is 0.34 μB per atom, changes by −0.01% when squeezed and by +0.01% when stretched, so d ln m/d ln V is 0.01.", "Its elastic constants didn't settle whether the structure is mechanically stable, and these results are for it with its symmetry kept.", "The remaining notes are on the crystal's structure and ground state.", "The crystal's structure is within 0.1 Å of space group P-3m1.", "The crystal's relaxation began in space group P-3m1 with 12 atoms in the primitive cell, and didn't keep that symmetry."]}, "run_times": {"this_property": ["r²SCAN+U relaxation in a fixed cell, 11 runs (24 atoms, 120 k-points, spin-polarised): from 45 s (4 steps) to 4.8 min (15 steps) on 16 vCPUs (AMD EPYC), summing to 24 min.", "r²SCAN+U single point with band energies, 3 runs (24 atoms, 120 k-points, bands at 83 k-points, spin-polarised): 34 to 39 s each on 16 vCPUs (AMD EPYC), summing to 1.9 min.", "Together these used 6.9 vCPU-hours."]}}